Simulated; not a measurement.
{"formula": "UAmO4", "space_group": "R-3m", "property": "refractive index and optical absorption", "method": {"name": "r²SCAN+U by independent particles, moved to HSE06's gap, without excitons, local fields, phonons or spin–orbit coupling", "program": "dft", "known_error": "In our test on PbTe, whose gap spin–orbit coupling nearly closes, this method falsely made it a solar cell of 28% efficiency."}, "notes": ["Spin–orbit coupling, which is left out, splits a partly filled f shell, and may change the gap and this spectrum markedly.", "The onsets share the error of HSE06's gap. In our tests on four magnetic dioxides of actinides, HSE06 missed the measured gap by 0.3 eV on average.", "Coordinates of k are in the reciprocal axes of the conventional cell.", "The remaining notes are on the crystal's structure and ground state.", "Nearly all the compounds of Am from which the hull is built are copies of like elements' compounds, so a missing competing phase is likelier than usual.", "A partly filled 5f shell has several states in r²SCAN, and a calculation can end in one that is up to 0.1 eV per atom above the lowest, with another gap and another ranking of the magnetic orders. In our tests against measurement, r²SCAN bound trivalent americium too weakly, by about 0.8 eV for each Am atom, and tetravalent by 0.4. So it can make americium divalent where it really isn't.", "The ground state's moments on uranium and americium are the spins alone, without the orbital moments that spin–orbit coupling brings. The real moments on uranium and americium, and their order, may be quite different, or they may vanish.", "An order of f orbitals can distort a crystal far more here than it really does.", "r²SCAN puts the filled 5f levels of americium too high and the empty ones too low, so the real gap may be much wider than r²SCAN's, as it was by 1.5 to 2 eV in our tests of three dioxides.", "The ground state's two gaps alone don't show whether spin–orbit coupling has inverted the bands.", "With spin–orbit coupling a gap in r²SCAN+U is usually too narrow, unless the bands are inverted, so it needn't be nearer the real one than the gap without.", "r²SCAN+U can choose the wrong magnetic order, or give one to a crystal that really has none."], "caution": "Some of these results are doubtful; see the notes after them.", "structure": {"cell": {"a": 3.911, "c": 18.217}, "sites": [["U", "3a", 0, 0, 0], ["Am", "3b", 0, 0, 0.5], ["O", "6c", 0, 0, 0.1174], ["O", "6c", 0, 0, 0.3674]], "relaxed_in": "r²SCAN+U (U = 1 eV on uranium)", "starting_structure": "a guess, made by putting other elements into another crystal's structure, with its cell estimated from like compounds, by learned potentials and a fit to DFT's volumes"}, "values": {"refractive_index_at_long_wavelengths": 2.4, "electronic_permittivity": 5.74, "refractive_index_at_589_nm": 2.6, "refractive_index_at_589_nm_by_polarisation": {"across c": 2.48, "along c": 2.81}, "birefringence_at_long_wavelengths": 0.288, "birefringence_at_589_nm": 0.421, "abbe_number": null, "onset_of_direct_absorption_at_1_per_μm_eV": 2.63, "onset_above_band_gap_eV": 0.66, "onset_of_direct_absorption_at_10_per_μm_eV": 2.74, "direct_absorption_at_589_nm_per_μm": 0, "efficiency_of_an_ideal_solar_cell_0.5_μm_thick_by_direct_absorption_percent": 7.8}, "ground_state": {"method": "r²SCAN+U", "program": "dft", "energy_above_hull_meV_per_atom": 0, "magnetic_order": "ferromagnetic"}, "notes_on_the_results": {"notes": ["Spin–orbit coupling takes much of r²SCAN+U's gap, so this spectrum, which lacks it, may be far from the real one.", "Every transition is moved up by 1.72 eV, which makes the least direct gap 2.44 eV, as in HSE06. The band gap in HSE06 is 1.98 eV, and without phonons nothing is absorbed between the two.", "The transition across r²SCAN+U's least direct gap, at the zone-boundary point k = (0, 0, 1.5), is forbidden or nearly so: its Kane energy 2|p|²/m is under 0.01 eV. No transition at that point up to 3.0 eV higher has a mean Kane energy of 1 eV.", "The polarisations' onsets lie close together: their spread, from where one reaches 1 per μm to where all do, is 0.05 eV.", "Up to 9 eV, the mean ε₂, smoothed by 0.1 eV, has peaks of 5.1 at 3.1 eV, 3.7 at 3.9 eV, 5.4 at 6.3 eV and 4.9 at 6.9 eV.", "The mean index rises by 0.3375 from 656 to 486 nm, for an Abbe number of 4.7, which doesn't count, since the crystal absorbs at or near those wavelengths.", "Sunlight (AM1.5G) offers 15.1 mA/cm² above the band gap of 1.98 eV, of which a film 500 nm thick on a mirror, with no reflection at its front, absorbs 5.2 by direct transitions. With only the radiative loss of a perfect absorber with that gap, a film's efficiency would be 7.8%. With so indirect a gap a real film also absorbs with a phonon's help, as silicon does, and could be far more efficient. That is as uncertain as the absorption near the edge.", "The shift exceeds the gap that it corrects, so the strength of the absorption near the edge is uncertain. Where that absorption is strong, the index is uncertain too, even at long wavelengths. In a magnet one shift for all transitions is crude, and those within an ion's own shell, which colour many such crystals, are missing. Its magnetic order, with its orbitals, has less symmetry than the given structure, and so adds to any difference between polarisations. Domains, or warmth, would average that part out. With uranium and Am, spin–orbit coupling could lower the edge by anything from almost nothing to about 1.2 eV, and no value from this spectrum is corrected for that. If p, d or f levels of uranium and Am form a band edge, spin–orbit coupling mixes them, which can brighten a weak or forbidden transition, though not one that parity forbids. r²SCAN+U misplaces the f levels of uranium and Am, so the transitions from or to them are unreliable.", "The order of its spins splits polarisations that the given structure makes alike, so the spread of the onsets is unsure, and the birefringence may owe something to that order.", "The remaining notes are on the crystal's structure and ground state.", "One compound that might be among its lowest competing phases, U₉AmO₂₀ (structure by analogy, space group P-1, with 30 atoms in its primitive cell), went uncalculated, so the energy above the hull may be too low.", "An order of the f orbitals strains the crystal by up to 1.8% and shifts atoms by up to 0.02 Å, which is averaged out in the structure that is given."]}, "run_times": {"this_property": ["HSE06 single point with band energies, 2 runs (6 atoms, 98 k-points, bands at 6 k-points, spin-polarised): 1.9 to 2.8 min each on 16 vCPUs (Intel Xeon).", "PBEsol+U single point, 2 runs (6 atoms, 30 k-points, spin-polarised): 7 to 12 s each on 4 vCPUs (Intel Xeon).", "PBEsol+U search for the lowest filling of the orbitals (6 atoms, 30 k-points, spin-polarised, light settings): 26 s on 4 vCPUs (Intel Xeon).", "r²SCAN+U single point with independent-particle optics, 2 runs (6 atoms, 512 k-points, spin-polarised): 83 s (1 k-point for the optics, 33 empty bands) and 20 min (43 empty bands, k·p interpolation between the k-points) on 4 vCPUs (AMD EPYC).", "Together these used 2.8 vCPU-hours."]}}